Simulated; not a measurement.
{"formula": "SrCa2Te3", "space_group": "Immm", "property": "spin–orbit splittings at the band edges", "method": {"name": "r²SCAN with spin–orbit coupling", "program": "dft", "known_error": "In our tests on 11 semiconductors with no atom heavier than tellurium, r²SCAN's split-off energies were typically 5% under the measured ones (in Carrier and Wei, arXiv:cond-mat/0403409), while its gaps are usually too narrow, and its spin splittings have had only one test against measurement (Sakano et al., arXiv:1205.3005)."}, "notes": ["The bands, and so the gap, were made self-consistent with spin–orbit coupling, with no atom moved.", "The crystal has an inversion, which with time reversal keeps every level twofold, so no band's spins are split.", "Coordinates of k are in the reciprocal axes of the conventional cell.", "The remaining notes are on the crystal's structure and ground state.", "The gap in r²SCAN+rVV10 is typically 20 to 30% too narrow, by our tests.", "With spin–orbit coupling a gap in r²SCAN+rVV10 is usually too narrow, so it needn't be nearer the real one than the gap without."], "structure": {"cell": {"a": 4.561, "b": 6.472, "c": 13.688}, "sites": [["Sr", "2a", 0, 0, 0], ["Ca", "4i", 0, 0, 0.3345], ["Te", "2d", 0.5, 0, 0.5], ["Te", "4j", 0.5, 0, 0.1738]], "relaxed_in": "r²SCAN+rVV10", "starting_structure": "a calculated one from the Alexandria database"}, "values": {"r²SCAN_gap_without_the_coupling_eV": 1.98, "r²SCAN_gap_with_the_coupling_eV": 1.71, "valence_top_at": "Γ", "conduction_bottom_at": "zone-boundary point k = (0, 0, 1)", "valence_split_off_energy_eV": 0.86, "valence_spin_splitting_meV": 0, "valence_spin_splitting_coefficient_α_eV_Å": 0, "conduction_spin_splitting_meV": 0, "conduction_spin_splitting_coefficient_α_eV_Å": 0}, "ground_state": {"method": "r²SCAN+rVV10", "program": "dft", "energy_above_hull_meV_per_atom": 11, "magnetic_order": "none"}, "notes_on_the_results": {"notes": ["Without the coupling, the valence edge at Γ has three levels within 13 meV. With it, the second pair of levels there lies 9.8 meV lower than the first, and the third 869 meV lower. That fits one threefold level which the crystal field has split, with a split-off energy of 864 meV, though the levels' orbitals weren't examined.", "Without the coupling, the conduction edge isn't a threefold level that lies clear of the other bands, so it gets no split-off energy."]}, "run_times": {"this_property": ["r²SCAN single point, 2 runs (6 atoms): 6 s (48 k-points) and 11 s (192 k-points) on 4 vCPUs (AMD EPYC).", "r²SCAN single point with band energies, 3 runs (6 atoms, 48 k-points): from 11 s (bands at 18 k-points) to 15 s (bands at 38 k-points) on 4 vCPUs (AMD EPYC), summing to 39 s.", "r²SCAN+SOC single point with band energies (6 atoms, 48 k-points, with a search for the band edges over many further k-points): 11 s on 16 vCPUs (AMD EPYC).", "Together these used 6.7 vCPU-minutes."]}}